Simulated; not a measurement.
{"formula": "ScMn6Ge6", "space_group": "P6/mmm", "property": "optical response and colour of a metal", "method": {"name": "r²SCAN", "program": "dft", "known_error": "In our tests on 21 metals, its reflectance near 633 nm missed the measured one by 4 percentage points in the median, but by 19 to 28 in copper, TiN and AuAl₂, and in an earlier test by 38 in VN."}, "notes": ["The spectrum is that of independent particles, without local fields or spin–orbit coupling. The free electrons' damping isn't calculated, but taken as 0.1 eV. The transitions between bands are smeared by 0.1 eV, and their lifetimes, which would smooth peaks and dips, are left out.", "A reflectance is a flat surface's at normal incidence, and the colour is that of its mirror reflection in daylight. They and ε are means over polarisations. The film is free-standing and has that mean ε, and the sunlight is AM1.5G. The sphere is far smaller than the wavelength, and a value for a range is a mean over photon energy.", "These are the figures of the magnetic order that is given, and can change much with that order. The plasma energy and colour can be far off if the moments are false.", "The lowest plasmon is taken as the first energy at which ε₁ rises through zero with an ε₂ under 2, or under 5 if that zero is sharp. The strongest peak of energy loss can lie far higher. Over 8 eV ε₁ often grazes zero, so the plasmon can be many eV wide, and another zero could have counted. Its energy hasn't been tested against measurement.", "The remaining notes are on the crystal's structure and ground state.", "r²SCAN can give a metal moments that are too large, or that the real one lacks, and can choose the wrong order."], "values": {"unscreened_plasma_energy_of_free_electrons_eV": 2.08, "least_unscreened_plasma_energy_over_polarisations_eV": 1.41, "polarisation_of_plasmon_and_onset": "across c", "lowest_plasmon_eV": 19.19, "interband_onset_eV": null, "reflectance_percent": {"450 nm": 47, "550 nm": 48, "633 nm": 56, "650 nm": 56}, "permittivity_at_633_nm": {"ε1": 1.7, "ε2": 24}, "interband_ε2": {"0.5 eV": 57, "0.75 eV": 38, "1 eV": 33, "1.25 eV": 29, "1.5 eV": 30, "2 eV": 23, "3 eV": 18, "5 eV": 13}, "colour_CIELAB": {"L*": 76, "a*": 6, "b*": 3, "C*": 6}, "sunlight_absorbed_by_an_opaque_piece_percent": 46, "daylight_through_a_10_nm_film_percent": 25, "width_of_hyperbolic_range_eV": 0.0, "absorption_of_a_small_sphere_in_water_um2_per_um3": {"400 to 700 nm": 12, "700 to 1350 nm": 4.0}, "mean_interband_ε2_from_800_to_2500_nm": 36}, "structure": {"cell": {"a": 5.125, "c": 8.086}, "sites": [["Sc", "1a", 0, 0, 0], ["Mn", "6i", 0.5, 0, 0.2502], ["Ge", "2c", "1/3", "2/3", 0], ["Ge", "2d", "1/3", "2/3", 0.5], ["Ge", "2e", 0, 0, 0.3388]], "relaxed_in": "r²SCAN", "starting_structure": "a measured one from the Crystallography Open Database"}, "ground_state": {"method": "r²SCAN", "program": "dft", "energy_above_hull_meV_per_atom": 3, "magnetic_order": "antiferromagnetic"}, "notes_on_the_results": {"notes": ["The free electrons' plasma energy is 2.08 eV (2.3 across c and 1.4 along c). The plasmon is given for light polarised across c, where the crystal conducts best. That polarisation's ε₁ first rises through zero at 0.36 eV, but with an ε₂ of 49 that is too damped to count as a plasmon. The lowest zero that is sharp, or has little loss, is the plasmon at 19.19 eV.", "For light polarised across c, the ε₂ of the transitions between bands is already over 1 at 0.3 eV, the lowest energy that is looked at, so no onset is given. A clear window, in which it stays under 1 just above the plasmon, is looked for only where the plasmon lies under 5 eV.", "At 633 nm, by axis, ε is 3.2 + 25i across c and −1.4 + 23i along c.", "The absorption of a small sphere of it in water has no strong, clear peak between 0.5 and 5 eV, but rises to 36 μm² per μm³ by 5 eV. The sphere's plasmon needs ε₁ near −3.5 and a small ε₂.", "From 1.47 eV to 2.11 eV, ε₁ is negative for one polarisation and positive for another, and that is the widest of several such stretches. But to count as hyperbolic it has to be larger in size than ε₂ in both, and no such range is 0.05 eV wide. Within that stretch it comes nearest at 1.68 eV, where ε is 11 + 24i across c and −5.0 + 30i along c."]}, "run_times": {"this_property": ["r²SCAN single point with independent-particle optics (26 atoms, 300 k-points, 183 empty bands, spin-polarised): 1.7 h on 16 vCPUs (AMD EPYC)."]}}